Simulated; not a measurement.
{"formula": "Ba2Ag3Sn6", "space_group": "P-62m", "property": "optical response and colour of a metal", "method": {"name": "r²SCAN", "program": "our DFT code", "known_error": "In our tests on 21 metals, its reflectance near 633 nm missed the measured one by 4 percentage points in the median, but by 19 to 28 in copper, TiN and AuAl₂, and in an earlier test by 38 in VN."}, "notes": ["The spectrum is that of independent particles, without local fields or spin–orbit coupling. The free electrons' damping isn't calculated, but taken as 0.1 eV. The transitions between bands are smeared by 0.1 eV, and their lifetimes, which would smooth peaks and dips, are left out.", "A reflectance is a flat surface's at normal incidence, and the colour is that of its mirror reflection in daylight. They and ε are means over polarisations. The film is free-standing and has that mean ε, and the sunlight is AM1.5G. The sphere is far smaller than the wavelength, and a value for a range is a mean over photon energy. The dip is the lowest clear local minimum from 390 to 750 nm, and its place is only rough.", "r²SCAN puts the filled d bands of Ag too high, so any transitions from them begin too low, in a true metal by some tenths of an eV.", "The lowest plasmon is taken as the first energy at which ε₁ rises through zero with an ε₂ under 2, or under 5 if that zero is sharp. The strongest peak of energy loss can lie far higher. Over 8 eV ε₁ often grazes zero, so the plasmon can be many eV wide, and another zero could have counted. Its energy hasn't been tested against measurement."], "structure": {"cell": {"a": 8.581, "c": 4.901}, "sites": [["Ba", "2c", "1/3", "2/3", 0], ["Ag", "3g", 0.3541, 0, 0.5], ["Sn", "3f", 0.2004, 0, 0], ["Sn", "3g", 0.6791, 0, 0.5]], "relaxed_in": "r²SCAN", "starting_structure": "a calculated one from the Alexandria database"}, "values": {"unscreened_plasma_energy_of_free_electrons_eV": 2.98, "least_unscreened_plasma_energy_over_polarisations_eV": 2.64, "polarisation_of_plasmon_and_onset": "along c", "lowest_plasmon_eV": 11.35, "interband_onset_eV": null, "reflectance_percent": {"450 nm": 61, "550 nm": 58, "633 nm": 62, "650 nm": 62}, "permittivity_at_633_nm": {"ε1": -5.8, "ε2": 25}, "dip_in_reflectance": {"wavelength_nm": 510, "reflectance_percent": 57}, "interband_ε2": {"0.5 eV": 81, "0.75 eV": 47, "1 eV": 29, "1.25 eV": 32, "1.5 eV": 29, "2 eV": 24, "3 eV": 15, "5 eV": 4.0}, "plasmonic_quality_−ε1/ε2_at_633_nm": 0.23, "colour_CIELAB": {"L*": 81, "a*": 4, "b*": -1, "C*": 4}, "sunlight_absorbed_by_an_opaque_piece_percent": 39, "daylight_through_a_10_nm_film_percent": 21, "width_of_hyperbolic_range_eV": 0.0, "absorption_of_a_small_sphere_in_water_um2_per_um3": {"400 to 700 nm": 13, "700 to 1350 nm": 4.4}, "mean_interband_ε2_from_800_to_2500_nm": 40}, "ground_state": {"method": "r²SCAN", "program": "our DFT code", "energy_above_hull_meV_per_atom": 99, "magnetic_order": "none"}, "repeats": [{"of": "a metal's optical spectrum", "report": ["Where the record gives no value, any figure that this repeat has for it isn't a value either.", "Optical spectrum by independent particles, in VASP with r²SCAN, on the structure that r²SCAN relaxed in our DFT code, without local fields or spin–orbit coupling. It takes from our DFT code what the highest bands add to ε₁. The free electrons' damping isn't calculated, but taken as 0.1 eV. VASP smears the transitions by 0.23 eV, against 0.1 in our DFT code, so more of the lowest ones' absorption can show at 0.5 eV.", "The free electrons' plasma energy is 2.99 eV (2.5 across c and 3.8 along c). The plasmon is given for light polarised along c, where the crystal conducts best. With the other transitions, the lowest plasmon lies at 11.42 eV, where that polarisation's ε₁ rises through zero and ε₂, with the free electrons' part, is 0.65.", "The transitions between bands give a mean ε₂ of 77 at 0.5 eV, 35 at 1 eV, 24 at 2 eV, 15 at 3 eV and 3.9 at 5 eV. For light polarised along c, their ε₂ is already over 1 at 0.3 eV, the lowest energy that is looked at, so no onset is given. A clear window, in which it stays under 1 just above the plasmon, is looked for only where the plasmon lies under 5 eV.", "At 633 nm (1.96 eV) the mean ε is −3.8 + 25i, so that −ε₁/ε₂ is 0.15, and a flat surface reflects 61%, as a mean over polarisations. By axis, ε is 1.6 + 25i across c and −15 + 24i along c. By axis it reflects 56% across c and 70% along c, a contrast of 13 points by the unrounded values.", "It reflects 61% at 450 nm, 59% at 550 nm and 61% at 650 nm, with a dip to 58% at 508 nm. In daylight that is a lightness L* of 82, with a* = 2 (red is positive and green negative) and b* = −1 (yellow is positive and blue negative), for a chroma of 2.", "An opaque piece absorbs 39% of sunlight (AM1.5G), and a free film 10 nm thick, with its ε averaged over directions, would pass 21% of daylight.", "A sphere of it in water, far smaller than the wavelength, has a cross-section for absorption, in μm² for each μm³, of 13 from 400 to 700 nm and 4.3 from 700 to 1350 nm, as means over photon energy. It has no strong, clear peak between 0.5 and 5 eV, but rises to 132 by 5 eV. The sphere's plasmon needs ε₁ near −3.5 and a small ε₂.", "From 800 to 2500 nm the transitions between bands give a mean ε₂ of 41. Within that range their ε₂ is 77 at 0.5 eV, 49 at 0.75 eV, 35 at 1 eV, 32 at 1.25 eV and 29 at 1.5 eV.", "From 0.35 eV to 2.12 eV, ε₁ is negative for one polarisation and positive for another. But to count as hyperbolic it has to be larger in size than ε₂ in both, and no such range is 0.05 eV wide. Within that stretch it comes nearest at 1.35 eV, where ε is 7.7 + 27i across c and −11 + 39i along c.", "These values are from the mean of the spectra on several k-meshes, whose plasma energies are 2.9, 3.0 and 3.0 eV."]}], "notes_on_the_results": {"notes": ["The free electrons' plasma energy is 2.98 eV (2.6 across c and 3.6 along c). The plasmon is given for light polarised along c, where the crystal conducts best. That polarisation's ε₁ first rises through zero at 1.17 eV, but with an ε₂ of 40 that is too damped to count as a plasmon. The lowest zero that is sharp, or has little loss, is the plasmon at 11.35 eV.", "For light polarised along c, the ε₂ of the transitions between bands is already over 1 at 0.3 eV, the lowest energy that is looked at, so no onset is given. A clear window, in which it stays under 1 just above the plasmon, is looked for only where the plasmon lies under 5 eV.", "At 633 nm, by axis, ε is 0.08 + 25i across c and −18 + 26i along c. Depending on the polarisation, it reflects 57% across c and 72% along c, a contrast of 15 points.", "The absorption of a small sphere of it in water has no strong, clear peak between 0.5 and 5 eV, but rises to 131 μm² per μm³ by 5 eV. The sphere's plasmon needs ε₁ near −3.5 and a small ε₂.", "From 1.21 eV to 1.96 eV, ε₁ is negative for one polarisation and positive for another, and that is the widest of several such stretches. But to count as hyperbolic it has to be larger in size than ε₂ in both, and no such range is 0.05 eV wide. Within that stretch it comes nearest at 1.44 eV, where ε is 9.4 + 26i across c and −15 + 40i along c."]}, "run_times": {"this_property": ["Our DFT code, r²SCAN single point with independent-particle optics (11 atoms, 225 k-points, 176 bands, k·p interpolation between the k-points): 1.7 min on 4 vCPUs (AMD EPYC)."]}}